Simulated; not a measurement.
{"formula": "Fr2PaTe3", "space_group": "C2/m", "property": "altermagnetism and spin splitting", "method": {"name": "r²SCAN+rVV10", "program": "dft", "known_error": "Its classing of a given order agreed with a second analysis for all 137 antiferromagnets in our tests, so it is as sure as the calculated order and structure."}, "notes": ["The values leave out spin–orbit coupling.", "The remaining notes are on the crystal's structure and ground state.", "Nearly all the compounds of Fr from which the hull is built are copies of like elements' compounds, so a missing competing phase is likelier than usual.", "Few compounds of Pa have been made, so a missing competing phase is likelier than usual.", "A partly filled 5f shell has several states in r²SCAN, and a calculation can end in one that is up to 0.1 eV per atom above the lowest, with another gap and another ranking of the magnetic orders.", "The moments on protactinium are the spins alone, without the orbital moment, which opposes the spin and is usually as large or larger. The real moments on protactinium, and their order, may be quite different, or they may vanish.", "With moments on an open 5f shell, the gap in r²SCAN+rVV10 was typically one to two thirds of HSE06's in our tests, both without spin–orbit coupling, which may narrow them.", "With spin–orbit coupling a gap in r²SCAN+rVV10 is usually too narrow, so it needn't be nearer the real one than the gap without.", "r²SCAN+rVV10 can choose the wrong magnetic order, or give one to a crystal that really has none."], "values": {"is_altermagnet": false, "largest_spin_moment_within_a_sphere_μB": 1.08}, "structure": {"cell": {"a": 8.418, "b": 14.486, "c": 9.424, "beta": 107.4}, "sites": [["Fr", "2a", 0, 0, 0], ["Fr", "2d", 0, 0.5, 0.5], ["Fr", "4g", 0, 0.3553, 0], ["Pa", "4h", 0, 0.1688, 0.5], ["Te", "4i", 0.1754, 0, 0.6895], ["Te", "8j", 0.2353, 0.1958, 0.2997]], "relaxed_in": "r²SCAN+rVV10", "starting_structure": "a guess, made by putting other elements into another crystal's structure, with its cell estimated from like compounds, by learned potentials and a fit to DFT's volumes"}, "ground_state": {"method": "r²SCAN+rVV10", "program": "dft", "energy_above_hull_meV_per_atom": 0, "magnetic_order": "antiferromagnetic"}, "notes_on_the_results": {"notes": ["In the calculated order, spins are opposed in all of the Pa–Pa pairs at 4.82 Å and in all at 4.89 Å. The real crystal's pattern can be another.", "It isn't an altermagnet, since an inversion takes one spin's atoms to the other's, which makes the two spins' bands the same at every k-point. None of the orders that were searched is one."]}}